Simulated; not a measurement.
{"formula": "Fe3Pt", "space_group": "Pm-3m", "property": "a calculation that gave no result", "of": {"calculation": "a search for hops corrected by DFT", "settings": {"ion": "Fe", "by": "interstitial", "directions": 1}}, "method": {"name": "a search for hops corrected by DFT, for the crystal as relaxed in r²SCAN", "program": "UPET 0.3.1, and the DFT code"}, "notes": ["The remaining notes are on the crystal's structure and ground state.", "A real form can lie above another if it is made at high pressure or temperature. DFT can also misrank two forms, as r²SCAN puts rutile above anatase, and hcp Co above bcc.", "r²SCAN puts the magnetic metals Cr, Fe and Co too low in energy beside many of their compounds, so one that has been made can seem unstable, most of all where that element is among its competing phases.", "r²SCAN can give a metal moments that are too large, or that the real one lacks, and can choose the wrong order."], "caution": "The crystal's structure or ground state is in some doubt; see the notes after the results.", "structure": {"cell": {"a": 3.746}, "sites": [["Fe", "3c", 0, 0.5, 0.5], ["Pt", "1a", 0, 0, 0]], "relaxed_in": "r²SCAN", "starting_structure": "a measured one from the Crystallography Open Database"}, "ground_state": {"method": "r²SCAN", "program": "dft", "energy_above_hull_meV_per_atom": 52, "magnetic_order": "ferromagnetic"}, "notes_on_the_results": {"notes": ["No barrier is given for interstitial Fe, since DFT didn't settle the saddle in 10 steps from the learned potential's structure. The search ran in the learned potential PET-OMat, in a supercell of 64 atoms that repeats every 10.6 Å, with the crystal's lattice held. The interstitial is neutral, since the crystal is a metal. In PET-OMat the perfect supercell is slightly unstable: relaxed from small random shifts, its atoms end up to 0.11 Å from their sites, and its energy falls by 1.4 meV per atom, or 0.09 eV in all. The hops are those of the distorted supercell, with one of each kind standing for the rest. As the potential relaxes it, without DFT, the interstitial is a pair of Fe atoms 2.09 Å apart that share one Fe site. Energies are counted from the interstitial's lowest form, and the potential's values, with the same correction for the cell's size, are in brackets. Those values, all of the potential's other figures below and the lengths of the hops come from structures that the potential relaxed and DFT didn't. The hop calculated in r²SCAN is one in which 3 atoms move together, by 1.16, 1.05 and 1.04 Å, with its saddle at 0.22 eV (0.25). DFT's steps broke off before they had settled the saddle at 0.22 eV, so that energy is only the last step's, and is no result. The potential's own energies, on structures that it relaxed and DFT didn't, give 0.25 eV. Taken as they stand, DFT's give a path in all three directions at 0.22 eV, which includes −0.01 eV for the cell's size, from structures that the potential relaxed and DFT didn't. That figure comes from a run that broke down, so it is no result. For such a defect a potential can be much farther from DFT than for a simple ion in a salt. In the supercell the potential has 0.25 eV for the saddle that limits its own easiest path, and on the same structures, with no atom moved, a second potential, MACE-MPA-0, has 0.33 eV.", "The remaining notes are on the crystal's structure and ground state.", "The crystal lies 52 meV per atom above another structure of this formula, one from Alexandria in space group Pm-3n."]}, "run_times": {"this_calculation": ["The learned potential PET-OMat, relaxations and nudged elastic bands for an interstitial's hops, then single points of the smaller cell in MACE-MPA-0 (65 atoms, at least 2 paths, minima and saddles relaxed again with 257 atoms): 81 s on 16 vCPUs (Intel Xeon).", "The learned potential PET-OMat, finite-difference Hessian to precondition DFT's steps, 2 runs (65 atoms): 44 to 46 s each on 4 vCPUs (AMD EPYC).", "r²SCAN single point, 18 runs (65 atoms, 4×4×4 k-mesh, spin-polarised): 1.8 to 6.7 min each on 16 vCPUs (AMD EPYC), summing to 70 min.", "Together these used 19 vCPU-hours."]}}